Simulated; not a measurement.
{"formula": "CuNi5Te8", "space_group": "F-43m", "property": "relaxed structure and formation energy", "method": {"name": "r²SCAN", "program": "dft", "known_error": "On compounds other than oxides and halides in our tests, it missed measured formation enthalpies by 0.06 eV per atom and volumes by 1.6% on average. Its competing phases and elements may have used any of our builds. Put on one zero, their energies agreed within 0.13 meV per atom in nine of ten, but about one magnetic run in fifty ended in another state."}, "notes": ["A learned potential took the relaxation's first steps, and DFT finished it. No distortion of lower symmetry was looked for, except any that an order of spins or orbitals brings, so the crystal may be unstable against one.", "The values with spin–orbit coupling rest on a further run, with no atom moved. All the others leave it out.", "The hull is built from a list of measured and predicted phases of these elements, in the same method. Most of those were relaxed by a learned potential and then loosely by DFT, which in a few left the potential's cell as it was.", "In our tests the cohesive energies of 22 transition metals missed by 0.4 eV per atom on average, and a compound carries its elements' errors in proportion.", "The states at the Fermi level are averaged over about 0.1 eV.", "A label such as Ni1 counts that element's sites, in the structure's order.", "The formation energy is relative to fcc Cu, ferromagnetic fcc Ni and trigonal Te.", "Our list of phases has no other structure of this formula, so none was compared."], "structure": {"cell": {"a": 10.732}, "sites": [["Cu", "4a", 0, 0, 0], ["Ni", "4c", 0.25, 0.25, 0.25], ["Ni", "16e", 0.625, 0.625, 0.625], ["Te", "16e", 0.3836, 0.3836, 0.3836], ["Te", "16e", 0.8644, 0.8644, 0.8644]], "relaxed_in": "r²SCAN", "before_relaxation": {"source": "a calculated one from the Alexandria database", "space_group": "F-43m", "cell": {"a": 10.794}, "sites": [["Cu", "4a", 0, 0, 0], ["Ni", "4c", 0.25, 0.25, 0.25], ["Ni", "16e", 0.6248, 0.6248, 0.6248], ["Te", "16e", 0.3839, 0.3839, 0.3839], ["Te", "16e", 0.8639, 0.8639, 0.8639]]}}, "values": {"formation_energy_eV_per_atom": -0.201, "energy_above_hull_meV_per_atom": 6, "cohesive_energy_eV_per_atom": 3.44, "band_gap_eV": 0.0, "states_at_fermi_level_per_eV_per_atom": 0.59, "unenhanced_sommerfeld_coefficient_mJ_per_K2_per_mol_of_atoms": 1.4, "density_g_per_cm3": 7.4, "volume_Å3_per_atom": 22.07, "magnetic_order": "none", "list_of_orders": [{"order": "parallel spins (0.3 μB on Ni)", "energy_meV_per_magnetic_atom": -5.4}, {"order": "no moments", "energy_meV_per_magnetic_atom": 0}, {"order": "parallel spins (0.4 μB on Ni)", "energy_meV_per_magnetic_atom": 0.3}], "formation_energy_with_spin_orbit_eV_per_atom": -0.197, "band_gap_with_spin_orbit_eV": 0.0, "states_at_fermi_level_with_spin_orbit_per_eV_per_atom": 0.61, "dimensions_of_bonding": 3, "is_polar": false, "nearest_neighbours_Å": {"Ni–Te": 2.48, "Cu–Te": 2.52}, "neighbours": {"Cu": "4 Te at 2.52 Å [CuTe₄ tetrahedron]", "Ni1": "4 Te at 2.48 Å [NiTe₄ tetrahedron]", "Ni2": "6 Te (3 at 2.57 and 3 at 2.59 Å) [NiTe₆ octahedron, angles 85 to 95°]", "Te1": "4 Ni (1 at 2.48 and 3 at 2.59 Å)", "Te2": "1 Cu at 2.52 Å and 3 Ni at 2.57 Å"}, "shortest_distances_of_other_pairs_Å": {"Ni–Ni": 3.79}, "lowest_mixture_of_other_formulas": [{"formula": "Ni3Te4", "space_group": "Fd-3m", "share_of_atoms": 0.5, "formation_energy_eV_per_atom": -0.221, "structure_is_by_analogy": true}, {"formula": "NiTe2", "space_group": "P-3m1", "share_of_atoms": 0.429, "formation_energy_eV_per_atom": -0.225, "structure_is_from": "the Materials Project"}, {"formula": "Cu", "share_of_atoms": 0.071}], "energy_above_that_mixture_meV_per_atom": 6}, "notes_on_the_results": {"notes": ["Through its 4 Te, Cu shares corners with 12 Ni. Through its 4 Te, Ni1 shares corners with 12 Ni (Ni–Te–Ni 122°). Through its 6 Te, Ni2 shares edges with 6 Ni, and corners with 3 Cu and 3 Ni (Ni–Te–Ni 122°).", "The relaxed crystal is itself among the listed phases, one from Alexandria.", "This is the lowest state found from eight collinear starts. The list's distances and energies, per magnetic atom, are from rougher runs with fewer k-points, on the structure relaxed from parallel spins. With the two compared states relaxed and with the full k-points, none of them keeps its moments. The atoms that count as magnetic here are 4/5 of the Ni."]}, "run_times": {"relaxation_and_ground_state": ["The learned potential PET-OMat, first guess at the structure, which DFT may not use (14 atoms): 8 s on 4 vCPUs (AMD EPYC).", "r²SCAN single point, 9 runs (14 atoms): from 13 s (128 k-points, light settings) to 43 s (5×5×5 k-mesh, spin-polarised, light settings) on 4 vCPUs, summing to 3.8 min.", "r²SCAN single point, 8 runs (spin-polarised): from 25 s (14 atoms, 432 k-points) to 89 s (28 atoms, 216 k-points) on 16 vCPUs (AMD EPYC), summing to 7.2 min.", "r²SCAN relaxation, 4 runs (14 atoms, 5×5×5 k-mesh, spin-polarised): from 15 s (2 steps) to 24 s (4 steps) on 16 vCPUs (AMD EPYC), summing to 77 s.", "r²SCAN single point with band energies (14 atoms, 6×6×6 k-mesh, bands at 47 k-points): 16 s on 16 vCPUs (AMD EPYC).", "r²SCAN single point with density of states (14 atoms, 4×4×4 k-mesh, 8×8×8 k-mesh for the density of states): 20 s on 4 vCPUs (AMD EPYC).", "r²SCAN+SOC single point with density of states (14 atoms, 4×4×4 k-mesh, 8×8×8 k-mesh for the density of states): 29 s on 16 vCPUs (AMD EPYC).", "Together these used 2.7 vCPU-hours."]}}